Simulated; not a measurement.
{"formula": "ErAuSn", "space_group": "P6_3mc", "property": "orbital make-up of the electronic states", "method": {"name": "r²SCAN, with Löwdin's projections of the states", "program": "our DFT code", "known_error": "In our tests on 61 crystals, our DFT code and VASP agreed within 0.05 eV on a centre and 1 point on a share nine times in ten, but another choice of orbitals often changes a share by 10 to 60% of itself, and typically moves a centre by 0.1 eV, or by 0.3 for an early metal's d and 0.7 for a metal's p."}, "notes": ["Our DFT code projects the states on free atoms' orbitals, made orthogonal by Löwdin's method, and our own script averages over energy, so counts and shares are approximate.", "A shell's centre is the mean energy of the middle 80% of its filled states, over all its element's atoms, and its marks are the means around their 10% and 90% points. Its count includes its share of the bonds, so a formally empty shell has one too.", "Energies are from the Fermi level, and states are counted down to −12 eV, or −17 for Er 5d, Sn 5s and Sn 5p. A shell may have gaps between its marks, so its centre is a mean and needn't be a level. Weight in a distant band can pull a mark far out, and the centre too.", "Densities of states are of both spins, and are converged to about 5%, except beside narrow peaks and in dips. Those at the Fermi level are averaged over about 0.1 eV, so beside a steep edge they take in its tail.", "The rest of the states lies in shells that aren't named, such as most elements' outer s, or in no orbital, as between the atoms. Most metals' empty p shells aren't projected on, so their neighbours' counts and shares take in part of that weight.", "The d shell of Er is wide enough to take in part of the neighbours' states, so its weight in the filled states and at the Fermi level can be too high.", "These states are calculated without spin–orbit coupling, which would split Au 5d and Sn 5p.", "The remaining notes are on the crystal's structure and ground state.", "Er is calculated as trivalent, with its 4f electrons held in the core, so their moment and levels are left out. Its PAW file is pslibrary's, regenerated with an added f projector that was set by agreement with VASP.", "The ground state's values with spin–orbit coupling are our DFT code's without it, plus the changes that VASP finds in r²SCAN, since our DFT code can't add it with our PAW files that hold 4f electrons in the core."], "structure": {"cell": {"a": 4.638, "c": 7.413}, "sites": [["Er", "2a", 0, 0, 0], ["Au", "2b", "1/3", "2/3", 0.1645], ["Sn", "2b", "1/3", "2/3", 0.7728]], "relaxed_in": "r²SCAN", "starting_structure": "a calculated one from the Open Quantum Materials Database"}, "values": {"filled_shells": {"Er 5d": {"electrons_per_atom": 2.2, "centre_eV": -3.27, "lower_mark_eV": -7.7, "upper_mark_eV": -1.1}, "Au 5d": {"electrons_per_atom": 9.5, "centre_eV": -5.81, "lower_mark_eV": -6.5, "upper_mark_eV": -4.6}, "Sn 5s": {"electrons_per_atom": 1.4, "centre_eV": -8.45, "lower_mark_eV": -9.9, "upper_mark_eV": -3.9}, "Sn 5p": {"electrons_per_atom": 3.2, "centre_eV": -3.41, "lower_mark_eV": -6.5, "upper_mark_eV": -1.4}}, "states_at_the_fermi_level_per_eV_per_atom": 0.11, "mean_states_per_eV_per_atom_in_ranges_from_the_fermi_level": {"−1.5 to 0 eV": 0.23, "−0.3 to 0 eV": 0.046, "0 to 0.3 eV": 0.3, "0 to 1.5 eV": 0.51}, "shares_at_the_fermi_level_percent": {"Er 5d": 58, "Sn 5p": 20, "Au 5d": 10, "Sn 5s": 1, "the rest": 10}, "states_at_the_fermi_level_per_eV_per_atom_of_its_element": {"Er 5d": 0.2, "Au 5d": 0.035, "Sn 5s": 0.004, "Sn 5p": 0.069}}, "ground_state": {"method": "r²SCAN", "program": "our DFT code", "energy_above_hull_meV_per_atom": 70, "magnetic_order_without_4f_moments": "none"}, "notes_on_the_results": {"notes": ["Within 1.5 eV of the Fermi level the density of states, per eV and atom and averaged over about 0.1 eV, is highest (1.02) at +1.00 eV. It stays above half of that from +0.78 to +1.28 eV. Within 1.5 eV of the Fermi level it is lowest (0.035) at −0.20 eV.", "The remaining notes are on the crystal's structure and ground state.", "The crystal lies 70 meV per atom above another structure of this formula, a measured one (COD 1510129) in space group F-43m."]}, "run_times": {"this_property": ["Our DFT code, r²SCAN single point with density of states (6 atoms, 405 k-points, 2,304-point k-mesh for the density of states): 31 s on 4 vCPUs (AMD EPYC)."]}}